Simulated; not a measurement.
{"formula": "CaAu2Sn", "space_group": "P6_3/mmc", "property": "Bader charges", "method": {"name": "r²SCAN, with Bader's analysis of the density", "program": "our DFT code", "known_error": "In our tests on over 100 crystals, our DFT code's and VASP's mean charges of an element differed by 0.01 e in the median, and by about 0.3 e at most, in perchlorates, where our DFT code's match a calculation with all the electrons."}, "notes": ["A Bader charge is not an oxidation state: in a salt it's usually smaller, and in an alloy it also counts how the atoms share the space.", "Our own script averages the atoms' charges, and gives any maximum of the density on a bond between two like atoms of a non-metal or metalloid to those atoms.", "Electrons between the atoms, as in an electride, count as an atom's unless the density has a maximum there.", "The values leave out spin–orbit coupling."], "caution": "The crystal's structure or ground state is in some doubt; see the notes after the results.", "values": {"mean_charges_e": {"Ca": 1.45, "Au": -0.89, "Sn": 0.33}, "mean_basin_volumes_Å3": {"Ca": 13.4, "Au": 26.0, "Sn": 24.4}}, "structure": {"cell": {"a": 4.731, "c": 9.275}, "sites": [["Ca", "2c", "1/3", "2/3", 0.25], ["Au", "4f", "1/3", "2/3", 0.594], ["Sn", "2a", 0, 0, 0]], "relaxed_in": "r²SCAN", "starting_structure": "a calculated one from the Alexandria database"}, "ground_state": {"method": "r²SCAN", "program": "our DFT code", "energy_above_hull_meV_per_atom": 20, "magnetic_order": "none"}, "notes_on_the_results": {"notes": ["The remaining notes are on the crystal's structure and ground state.", "Learned potentials relaxed some other structures of this formula and put them higher, and DFT didn't calculate them, so one may still be lower."]}, "run_times": {"this_property": ["Our DFT code, r²SCAN single point with Bader charges (8 atoms, 726 k-points): 19 s on 4 vCPUs (AMD EPYC)."]}}